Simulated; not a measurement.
{"material": "amorphous Ga₀.₈La₀.₂O₁.₅ on 4H-SiC", "family": "amorphous insulators on GaN and silicon carbide", "design": {"channel": "4H-SiC", "host": "Ga", "guest": "La", "share": 0.2, "nitrogen": 0}, "what": "one periodic stack of amorphous Ga₀.₈La₀.₂O₁.₅ and 4H-SiC(0001), with two interfaces", "formula": "Ga35La9C120H24O78Si120", "method": "Quenched from the melt with the learned potential PET-MAD, and partly relaxed in r²SCAN with the channel's inner planes held. The barriers use this stack's line-up, HSE06 edges for the channel, and dielectric-dependent PBE0 edges for the vibrating glass. The channel is two mirrored halves, whose backs are capped with hydrogen and face each other across a gap.", "check_against_measurements": {"summary": "Barriers for holes were compared with 18 photoemission values from three groups, mostly of simple oxides on GaN. A change of insulator within one group's values was 0.63 eV off, against 1.03 eV for predicting no change, but among the metal oxides alone it was hardly better than predicting no change. Barriers for electrons failed the same check (1.6 eV off, no better than no change), and oxynitrides, the interface's own dipole and the other properties are unchecked.", "properties": {"barrier for holes": {"bar": "missed, with an error in a change of 0.63 eV, where 0.5 was allowed and predicting no change gives 1.03", "least_change_taken_as_resolved": "0.65 eV"}}, "failed": {"barrier for electrons": "an error in a change of 1.63 eV, against a bar of 0.50 and 1.60 for predicting no change"}}, "known_limit": "Against 12 measured cases on GaN and SiC, ten of this method's conduction edges were within about 0.8 eV, as often high as low. MgO's was about 3 eV too low, and that of an oxide of Al and Ti 1.5 eV too high. So a change in the barrier for electrons between insulators was no better than predicting none.", "caveats": ["By our own rule, a cell is partly crystallised if its cations' strongest Bragg peak is over half a perfect crystal's. Glassy ones have 0.15 to 0.4 of it, and some lie between.", "The hybrid's gaps of these glasses can miss those of real films by about 2 eV either way. Silica's is 9.9 eV against a measured 8.9 (Afanas'ev and Stesmans, 2000), and MgO's barriers on GaN are 2.3 eV for holes and 0.1 for electrons, against a measured 1.2 and 2.8 (Supardan and colleagues, 2019)."], "quench_ps": 13.8, "partly_crystallised": false, "strongest_bragg_peak_of_the_cations": 0.193, "barriers_ev": {"electrons": -0.276, "holes": 2.193}, "r2scan_gap_at_one_k_point_ev": 2.39, "largest_force_left_ev_angstrom": 0.062, "structure_from_learned_potential": {"lattice_angstrom": [[9.228, 5.328, 0.0], [-9.228, 5.328, 0.0], [0.0, 0.0, 46.173]], "sites_fractional": [["Si", 0.001, 0.5068, 0.5903], ["Si", 0.1704, 0.835, 0.5932], ["Si", 0.0011, 0.0045, 0.5947], ["Si", 0.1664, 0.3362, 0.5941], ["Si", 0.3318, 0.6656, 0.5928], ["Si", 0.3318, 0.1641, 0.596], ["Si", 0.501, 0.5053, 0.5949], ["Si", 0.6685, 0.8414, 0.5942], ["Si", 0.4995, 0.0024, 0.5935], ["Si", 0.6673, 0.3382, 0.5922], ["Si", 0.8382, 0.6749, 0.596], ["Si", 0.8358, 0.1756, 0.5924], ["C", 0.1688, 0.6699, 0.5787], ["C", 0.3345, 0.002, 0.5802], ["C", 0.1682, 0.1694, 0.581], ["C", 0.3339, 0.5013, 0.5799], ["C", 0.4996, 0.8351, 0.5803], ["C", 0.4978, 0.3349, 0.5812], ["C", 0.6699, 0.6734, 0.5816], ["C", 0.8347, 0.0066, 0.5805], ["C", 0.6664, 0.1694, 0.5796], ["C", 0.833, 0.5063, 0.5795], ["C", 0.0034, 0.8377, 0.5807], ["C", 0.0008, 0.3381, 0.5792], ["Si", 0.1673, 0.6675, 0.5383], ["Si", 0.3334, 0.0006, 0.5392], ["Si", 0.1673, 0.167, 0.5398], ["Si", 0.3336, 0.4999, 0.5392], ["Si", 0.4999, 0.8334, 0.5392], ["Si", 0.4988, 0.3333, 0.5397], ["Si", 0.6674, 0.6679, 0.5399], ["Si", 0.8335, 0.001, 0.5392], ["Si", 0.6663, 0.1668, 0.5387], ["Si", 0.8329, 0.5017, 0.5388], ["Si", 0.0004, 0.834, 0.5395], ["Si", 0.0001, 0.3336, 0.5385], ["C", 0.1667, 0.5, 0.5255], ["C", 0.3333, 0.8333, 0.5255], ["C", 0.1667, 1.0, 0.5255], ["C", 0.3333, 0.3333, 0.5255], ["C", 0.5, 0.6667, 0.5255], ["C", 0.5, 0.1667, 0.5255], ["C", 0.6667, 0.5, 0.5255], ["C", 0.8333, 0.8333, 0.5255], ["C", 0.6667, 1.0, 0.5255], ["C", 0.8333, 0.3333, 0.5255], ["C", 0.0, 0.6667, 0.5255], ["C", 0.0, 0.1667, 0.5255], ["Si", 0.1667, 0.5, 0.4844], ["Si", 0.3333, 0.8333, 0.4844], ["Si", 0.1667, 1.0, 0.4844], ["Si", 0.3333, 0.3333, 0.4844], ["Si", 0.5, 0.6667, 0.4844], ["Si", 0.5, 0.1667, 0.4844], ["Si", 0.6667, 0.5, 0.4844], ["Si", 0.8333, 0.8333, 0.4844], ["Si", 0.6667, 1.0, 0.4844], ["Si", 0.8333, 0.3333, 0.4844], ["Si", 0.0, 0.6667, 0.4844], ["Si", 0.0, 0.1667, 0.4844], ["C", 0.1667, 0.6667, 0.4708], ["C", 0.3333, 0.0, 0.4708], ["C", 0.1667, 0.1667, 0.4708], ["C", 0.3333, 0.5, 0.4708], ["C", 0.5, 0.8333, 0.4708], ["C", 0.5, 0.3333, 0.4708], ["C", 0.6667, 0.6667, 0.4708], ["C", 0.8333, 0.0, 0.4708], ["C", 0.6667, 0.1667, 0.4708], ["C", 0.8333, 0.5, 0.4708], ["C", 0.0, 0.8333, 0.4708], ["C", 0.0, 0.3333, 0.4708], ["Si", 0.1667, 0.6667, 0.4299], ["Si", 0.3333, 0.0, 0.4299], ["Si", 0.1667, 0.1667, 0.4299], ["Si", 0.3333, 0.5, 0.4299], ["Si", 0.5, 0.8333, 0.4299], ["Si", 0.5, 0.3333, 0.4299], ["Si", 0.6667, 0.6667, 0.4299], ["Si", 0.8333, 0.0, 0.4299], ["Si", 0.6667, 0.1667, 0.4299], ["Si", 0.8333, 0.5, 0.4299], ["Si", 0.0, 0.8333, 0.4299], ["Si", 0.0, 0.3333, 0.4299], ["C", 1.0, 0.5, 0.4164], ["C", 0.1667, 0.8333, 0.4164], ["C", 0.0, 0.0, 0.4164], ["C", 0.1667, 0.3333, 0.4164], ["C", 0.3333, 0.6667, 0.4164], ["C", 0.3333, 0.1667, 0.4164], ["C", 0.5, 0.5, 0.4164], ["C", 0.6667, 0.8333, 0.4164], ["C", 0.5, 1.0, 0.4164], ["C", 0.6667, 0.3333, 0.4164], ["C", 0.8333, 0.6667, 0.4164], ["C", 0.8333, 0.1667, 0.4164], ["Si", 1.0, 0.5, 0.3754], ["Si", 0.1667, 0.8333, 0.3754], ["Si", 0.0, 0.0, 0.3754], ["Si", 0.1667, 0.3333, 0.3754], ["Si", 0.3333, 0.6667, 0.3754], ["Si", 0.3333, 0.1667, 0.3754], ["Si", 0.5, 0.5, 0.3754], ["Si", 0.6667, 0.8333, 0.3754], ["Si", 0.5, 1.0, 0.3754], ["Si", 0.6667, 0.3333, 0.3754], ["Si", 0.8333, 0.6667, 0.3754], ["Si", 0.8333, 0.1667, 0.3754], ["C", 0.1667, 0.6667, 0.3617], ["C", 0.3333, 0.0, 0.3617], ["C", 0.1667, 0.1667, 0.3617], ["C", 0.3333, 0.5, 0.3617], ["C", 0.5, 0.8333, 0.3617], ["C", 0.5, 0.3333, 0.3617], ["C", 0.6667, 0.6667, 0.3617], ["C", 0.8333, 0.0, 0.3617], ["C", 0.6667, 0.1667, 0.3617], ["C", 0.8333, 0.5, 0.3617], ["C", 0.0, 0.8333, 0.3617], ["C", 0.0, 0.3333, 0.3617], ["H", 0.1667, 0.6667, 0.3386], ["H", 0.3333, 0.0, 0.3386], ["H", 0.1667, 0.1667, 0.3386], ["H", 0.3333, 0.5, 0.3386], ["H", 0.5, 0.8333, 0.3386], ["H", 0.5, 0.3333, 0.3386], ["H", 0.6667, 0.6667, 0.3386], ["H", 0.8333, 0.0, 0.3386], ["H", 0.6667, 0.1667, 0.3386], ["H", 0.8333, 0.5, 0.3386], ["H", 0.0, 0.8333, 0.3386], ["H", 0.0, 0.3333, 0.3386], ["Si", 0.9986, 0.5011, 0.0005], ["Si", 0.1666, 0.833, 0.9998], ["Si", 0.0023, 0.9977, 0.9999], ["Si", 0.165, 0.3342, 0.9996], ["Si", 0.3318, 0.6689, 0.9995], ["Si", 0.3352, 0.1697, 0.0002], ["Si", 0.4966, 0.4996, 0.0014], ["Si", 0.6667, 0.8319, 0.0004], ["Si", 0.5018, 0.0025, 0.9971], ["Si", 0.6698, 0.3363, 0.0006], ["Si", 0.8311, 0.6645, 0.0004], ["Si", 0.8333, 0.1673, 0.0001], ["C", 0.1659, 0.6674, 0.0138], ["C", 0.3339, 0.0007, 0.0123], ["C", 0.1658, 0.1665, 0.0132], ["C", 0.3311, 0.5009, 0.0137], ["C", 0.5012, 0.8352, 0.0124], ["C", 0.5011, 0.335, 0.0141], ["C", 0.6653, 0.6658, 0.0137], ["C", 0.8348, 0.9989, 0.0132], ["C", 0.6662, 0.1669, 0.0132], ["C", 0.8344, 0.5019, 0.0144], ["C", 0.9996, 0.8318, 0.0132], ["C", 0.9996, 0.3346, 0.0132], ["Si", 0.1666, 0.6668, 0.0546], ["Si", 0.3338, 0.0001, 0.0539], ["Si", 0.1663, 0.1665, 0.0544], ["Si", 0.3327, 0.5002, 0.0546], ["Si", 0.5003, 0.8341, 0.054], ["Si", 0.5001, 0.3334, 0.0548], ["Si", 0.6663, 0.6665, 0.0548], ["Si", 0.8336, 0.9998, 0.0545], ["Si", 0.6661, 0.1663, 0.0542], ["Si", 0.8336, 0.5003, 0.0549], ["Si", 0.0001, 0.8331, 0.0545], ["Si", 1.0, 0.3337, 0.0544], ["C", 0.1667, 0.5, 0.068], ["C", 0.3333, 0.8333, 0.068], ["C", 0.1667, 1.0, 0.068], ["C", 0.3333, 0.3333, 0.068], ["C", 0.5, 0.6667, 0.068], ["C", 0.5, 0.1667, 0.068], ["C", 0.6667, 0.5, 0.068], ["C", 0.8333, 0.8333, 0.068], ["C", 0.6667, 1.0, 0.068], ["C", 0.8333, 0.3333, 0.068], ["C", 0.0, 0.6667, 0.068], ["C", 0.0, 0.1667, 0.068], ["Si", 0.1667, 0.5, 0.1091], ["Si", 0.3333, 0.8333, 0.1091], ["Si", 0.1667, 1.0, 0.1091], ["Si", 0.3333, 0.3333, 0.1091], ["Si", 0.5, 0.6667, 0.1091], ["Si", 0.5, 0.1667, 0.1091], ["Si", 0.6667, 0.5, 0.1091], ["Si", 0.8333, 0.8333, 0.1091], ["Si", 0.6667, 1.0, 0.1091], ["Si", 0.8333, 0.3333, 0.1091], ["Si", 0.0, 0.6667, 0.1091], ["Si", 0.0, 0.1667, 0.1091], ["C", 0.1667, 0.6667, 0.1227], ["C", 0.3333, 0.0, 0.1227], ["C", 0.1667, 0.1667, 0.1227], ["C", 0.3333, 0.5, 0.1227], ["C", 0.5, 0.8333, 0.1227], ["C", 0.5, 0.3333, 0.1227], ["C", 0.6667, 0.6667, 0.1227], ["C", 0.8333, 0.0, 0.1227], ["C", 0.6667, 0.1667, 0.1227], ["C", 0.8333, 0.5, 0.1227], ["C", 0.0, 0.8333, 0.1227], ["C", 0.0, 0.3333, 0.1227], ["Si", 0.1667, 0.6667, 0.1636], ["Si", 0.3333, 0.0, 0.1636], ["Si", 0.1667, 0.1667, 0.1636], ["Si", 0.3333, 0.5, 0.1636], ["Si", 0.5, 0.8333, 0.1636], ["Si", 0.5, 0.3333, 0.1636], ["Si", 0.6667, 0.6667, 0.1636], ["Si", 0.8333, 0.0, 0.1636], ["Si", 0.6667, 0.1667, 0.1636], ["Si", 0.8333, 0.5, 0.1636], ["Si", 0.0, 0.8333, 0.1636], ["Si", 0.0, 0.3333, 0.1636], ["C", 1.0, 0.5, 0.1771], ["C", 0.1667, 0.8333, 0.1771], ["C", 0.0, 0.0, 0.1771], ["C", 0.1667, 0.3333, 0.1771], ["C", 0.3333, 0.6667, 0.1771], ["C", 0.3333, 0.1667, 0.1771], ["C", 0.5, 0.5, 0.1771], ["C", 0.6667, 0.8333, 0.1771], ["C", 0.5, 1.0, 0.1771], ["C", 0.6667, 0.3333, 0.1771], ["C", 0.8333, 0.6667, 0.1771], ["C", 0.8333, 0.1667, 0.1771], ["Si", 1.0, 0.5, 0.2181], ["Si", 0.1667, 0.8333, 0.2181], ["Si", 0.0, 0.0, 0.2181], ["Si", 0.1667, 0.3333, 0.2181], ["Si", 0.3333, 0.6667, 0.2181], ["Si", 0.3333, 0.1667, 0.2181], ["Si", 0.5, 0.5, 0.2181], ["Si", 0.6667, 0.8333, 0.2181], ["Si", 0.5, 1.0, 0.2181], ["Si", 0.6667, 0.3333, 0.2181], ["Si", 0.8333, 0.6667, 0.2181], ["Si", 0.8333, 0.1667, 0.2181], ["C", 0.1667, 0.6667, 0.2318], ["C", 0.3333, 0.0, 0.2318], ["C", 0.1667, 0.1667, 0.2318], ["C", 0.3333, 0.5, 0.2318], ["C", 0.5, 0.8333, 0.2318], ["C", 0.5, 0.3333, 0.2318], ["C", 0.6667, 0.6667, 0.2318], ["C", 0.8333, 0.0, 0.2318], ["C", 0.6667, 0.1667, 0.2318], ["C", 0.8333, 0.5, 0.2318], ["C", 0.0, 0.8333, 0.2318], ["C", 0.0, 0.3333, 0.2318], ["H", 0.1667, 0.6667, 0.255], ["H", 0.3333, 0.0, 0.255], ["H", 0.1667, 0.1667, 0.255], ["H", 0.3333, 0.5, 0.255], ["H", 0.5, 0.8333, 0.255], ["H", 0.5, 0.3333, 0.255], ["H", 0.6667, 0.6667, 0.255], ["H", 0.8333, 0.0, 0.255], ["H", 0.6667, 0.1667, 0.255], ["H", 0.8333, 0.5, 0.255], ["H", 0.0, 0.8333, 0.255], ["H", 0.0, 0.3333, 0.255], ["O", 0.1828, 0.8239, 0.6289], ["Ga", 0.9672, 0.8548, 0.6535], ["O", 0.4789, 0.4675, 0.8572], ["O", 0.2809, 0.6342, 0.8063], ["O", 0.1168, 0.6331, 0.7341], ["O", 0.1973, 0.4699, 0.8527], ["O", 0.0491, 0.1301, 0.8755], ["O", 0.6809, 0.3452, 0.6276], ["O", 0.611, 0.1758, 0.7385], ["O", 0.2559, 0.6563, 0.9117], ["O", 0.3178, 0.4392, 0.6794], ["O", 0.0782, 0.6498, 0.8592], ["O", 0.3097, 0.1342, 0.8524], ["Ga", 0.6117, 0.5482, 0.8865], ["La", 0.0323, 0.4995, 0.8158], ["Ga", 0.6551, 0.6385, 0.9434], ["O", 0.4021, 0.2788, 0.7103], ["O", 0.6676, 0.8637, 0.6302], ["Ga", 0.4354, 0.3099, 0.8338], ["O", 0.585, 0.5582, 0.6933], ["O", 0.8374, 0.1575, 0.9651], ["Ga", 0.5168, 0.6994, 0.7493], ["O", 0.4322, 0.7663, 0.8667], ["O", 0.5051, 0.0051, 0.6295], ["Ga", 0.8807, 0.0249, 0.6967], ["Ga", 0.1773, 0.9703, 0.8294], ["Ga", 0.133, 0.3482, 0.6665], ["La", 0.7551, 0.6564, 0.8168], ["O", 0.8526, 0.6874, 0.6314], ["O", 0.7967, 0.005, 0.9121], ["O", 0.7782, 0.3603, 0.6823], ["Ga", 0.3221, 0.336, 0.9466], ["Ga", 0.887, 0.9491, 0.8836], ["O", 0.4128, 0.6745, 0.7151], ["Ga", 0.3721, 0.4317, 0.7171], ["O", 0.0237, 0.1999, 0.6889], ["O", 0.9091, 0.5943, 0.787], ["Ga", 0.9677, 0.4977, 0.7073], ["O", 0.7965, 0.3473, 0.9133], ["Ga", 0.6706, 0.0276, 0.6463], ["O", 0.3527, 0.3069, 0.9095], ["Ga", 0.2341, 0.6355, 0.8729], ["O", 0.9946, 0.5097, 0.9646], ["Ga", 0.9682, 0.7129, 0.8795], ["O", 0.9957, 0.9823, 0.9629], ["O", 0.7145, 0.7574, 0.7424], ["La", 0.8083, 0.2036, 0.8828], ["Ga", 0.3074, 0.777, 0.7214], ["O", 0.9899, 0.0009, 0.6295], ["Ga", 0.9876, 0.68, 0.7524], ["O", 0.8394, 0.2678, 0.8327], ["Ga", 0.2159, 0.9914, 0.7691], ["La", 0.4937, 0.682, 0.6656], ["O", 0.0083, 0.8629, 0.8493], ["Ga", 0.8475, 0.3711, 0.6457], ["O", 0.2497, 0.8932, 0.8008], ["O", 0.0739, 0.4952, 0.6751], ["O", 0.9145, 0.8266, 0.9062], ["O", 0.5028, 0.5139, 0.6299], ["Ga", 0.8435, 0.0069, 0.9491], ["O", 0.3218, 0.678, 0.9646], ["O", 0.4695, 0.5068, 0.7542], ["O", 0.1185, 0.9097, 0.6774], ["Ga", 0.7552, 0.6783, 0.7096], ["Ga", 0.5812, 0.853, 0.8406], ["O", 0.3187, 0.6555, 0.6285], ["Ga", 0.3347, 0.3286, 0.7717], ["O", 0.8184, 0.6568, 0.9644], ["O", 0.8302, 0.1923, 0.6296], ["O", 0.4544, 0.8245, 0.76], ["O", 0.5467, 0.9686, 0.8153], ["O", 0.2039, 0.3278, 0.744], ["Ga", 0.4274, 0.132, 0.7243], ["O", 0.2995, 0.94, 0.7364], ["O", 0.0026, 0.5176, 0.6262], ["Ga", 0.0633, 0.8738, 0.9342], ["O", 0.8967, 0.0559, 0.7371], ["Ga", 0.3818, 0.8251, 0.796], ["O", 0.3338, 0.1451, 0.6312], ["O", 0.5705, 0.0631, 0.8968], ["O", 0.6791, 0.8268, 0.9637], ["O", 0.712, 0.0414, 0.6857], ["La", 0.5238, 0.1986, 0.9275], ["Ga", 0.8323, 0.4939, 0.9385], ["La", 0.5027, 0.3353, 0.6638], ["O", 0.5523, 0.6899, 0.8197], ["O", 0.9044, 0.324, 0.7265], ["O", 0.1515, 0.3358, 0.6284], ["O", 0.6838, 0.3504, 0.9658], ["Ga", 0.0091, 0.2565, 0.7463], ["O", 0.4608, 0.1007, 0.6838], ["Ga", 0.3654, 0.5411, 0.83], ["O", 0.3735, 0.1801, 0.7651], ["La", 0.6712, 0.2039, 0.7928], ["O", 0.3206, 0.3636, 0.8102], ["O", 0.3035, 0.7938, 0.6786], ["La", 0.9769, 0.1221, 0.8212], ["Ga", 0.2205, 0.1443, 0.8885], ["O", 0.343, 0.1887, 0.965], ["O", 0.779, 0.606, 0.8646], ["O", 0.1379, 0.0627, 0.7992], ["Ga", 0.723, 0.2007, 0.7074], ["O", 0.2173, 0.0041, 0.9121], ["O", 0.5942, 0.6842, 0.9093], ["Ga", 0.2992, 0.9704, 0.6622], ["O", 0.489, 0.5026, 0.9651], ["O", 0.1714, 0.3362, 0.9642], ["Ga", 0.1543, 0.6524, 0.9435], ["O", 0.0256, 0.8694, 0.7538], ["La", 0.5024, 0.8428, 0.9194], ["Ga", 0.8758, 0.9082, 0.7607], ["O", 0.7694, 0.9534, 0.8542], ["O", 0.5973, 0.3504, 0.8136], ["O", 0.8694, 0.6007, 0.7194], ["O", 0.9596, 0.2691, 0.784], ["O", 0.831, 0.8417, 0.6842], ["O", 0.8292, 0.899, 0.798], ["O", 0.659, 0.4885, 0.9209], ["Ga", 0.1737, 0.6629, 0.6502], ["O", 0.1565, 0.8219, 0.9637], ["O", 0.0033, 0.6654, 0.9201], ["O", 0.5036, 0.0073, 0.962]]}, "structure_after_r2scan": {"lattice_angstrom": [[9.228, 5.328, 0.0], [-9.228, 5.328, 0.0], [0.0, 0.0, 46.173]], "sites_fractional": [["Si", 0.0005, 0.5039, 0.5905], ["Si", 0.1708, 0.8326, 0.5935], ["Si", 0.0006, 0.0016, 0.5947], ["Si", 0.1656, 0.3333, 0.5938], ["Si", 0.3318, 0.6629, 0.5928], ["Si", 0.3313, 0.1624, 0.5955], ["Si", 0.5005, 0.5013, 0.5946], ["Si", 0.6674, 0.8375, 0.594], ["Si", 0.4993, 0.0001, 0.5936], ["Si", 0.6672, 0.3356, 0.5921], ["Si", 0.8381, 0.6716, 0.5956], ["Si", 0.8352, 0.172, 0.5921], ["C", 0.1683, 0.6674, 0.5789], ["C", 0.3341, 0.9995, 0.5802], ["C", 0.1671, 0.167, 0.5808], ["C", 0.3337, 0.4987, 0.5799], ["C", 0.4991, 0.8327, 0.5802], ["C", 0.4984, 0.3327, 0.5809], ["C", 0.6694, 0.6702, 0.5815], ["C", 0.8342, 0.0035, 0.5805], ["C", 0.6662, 0.1671, 0.5795], ["C", 0.833, 0.5036, 0.5794], ["C", 0.0038, 0.8355, 0.5808], ["C", 0.0003, 0.3358, 0.5792], ["Si", 0.1671, 0.667, 0.5384], ["Si", 0.3333, 1.0, 0.5392], ["Si", 0.1671, 0.1665, 0.5397], ["Si", 0.3335, 0.4994, 0.5392], ["Si", 0.4997, 0.8329, 0.5392], ["Si", 0.499, 0.3329, 0.5396], ["Si", 0.6674, 0.6674, 0.5398], ["Si", 0.8335, 0.0005, 0.5392], ["Si", 0.6662, 0.1663, 0.5388], ["Si", 0.8329, 0.5012, 0.5388], ["Si", 0.0008, 0.8337, 0.5396], ["Si", 0.9999, 0.3333, 0.5385], ["C", 0.1667, 0.5, 0.5255], ["C", 0.3333, 0.8333, 0.5255], ["C", 0.1667, 1.0, 0.5255], ["C", 0.3333, 0.3333, 0.5255], ["C", 0.5, 0.6667, 0.5255], ["C", 0.5, 0.1667, 0.5255], ["C", 0.6667, 0.5, 0.5255], ["C", 0.8333, 0.8333, 0.5255], ["C", 0.6667, 1.0, 0.5255], ["C", 0.8333, 0.3333, 0.5255], ["C", 0.0, 0.6667, 0.5255], ["C", 0.0, 0.1667, 0.5255], ["Si", 0.1667, 0.5, 0.4844], ["Si", 0.3333, 0.8333, 0.4844], ["Si", 0.1667, 1.0, 0.4844], ["Si", 0.3333, 0.3333, 0.4844], ["Si", 0.5, 0.6667, 0.4844], ["Si", 0.5, 0.1667, 0.4844], ["Si", 0.6667, 0.5, 0.4844], ["Si", 0.8333, 0.8333, 0.4844], ["Si", 0.6667, 1.0, 0.4844], ["Si", 0.8333, 0.3333, 0.4844], ["Si", 0.0, 0.6667, 0.4844], ["Si", 0.0, 0.1667, 0.4844], ["C", 0.1667, 0.6667, 0.4708], ["C", 0.3333, 0.0, 0.4708], ["C", 0.1667, 0.1667, 0.4708], ["C", 0.3333, 0.5, 0.4708], ["C", 0.5, 0.8333, 0.4708], ["C", 0.5, 0.3333, 0.4708], ["C", 0.6667, 0.6667, 0.4708], ["C", 0.8333, 0.0, 0.4708], ["C", 0.6667, 0.1667, 0.4708], ["C", 0.8333, 0.5, 0.4708], ["C", 0.0, 0.8333, 0.4708], ["C", 0.0, 0.3333, 0.4708], ["Si", 0.1667, 0.6667, 0.4299], ["Si", 0.3333, 0.0, 0.4299], ["Si", 0.1667, 0.1667, 0.4299], ["Si", 0.3333, 0.5, 0.4299], ["Si", 0.5, 0.8333, 0.4299], ["Si", 0.5, 0.3333, 0.4299], ["Si", 0.6667, 0.6667, 0.4299], ["Si", 0.8333, 0.0, 0.4299], ["Si", 0.6667, 0.1667, 0.4299], ["Si", 0.8333, 0.5, 0.4299], ["Si", 0.0, 0.8333, 0.4299], ["Si", 0.0, 0.3333, 0.4299], ["C", 1.0, 0.5, 0.4164], ["C", 0.1667, 0.8333, 0.4164], ["C", 0.0, 0.0, 0.4164], ["C", 0.1667, 0.3333, 0.4164], ["C", 0.3333, 0.6667, 0.4164], ["C", 0.3333, 0.1667, 0.4164], ["C", 0.5, 0.5, 0.4164], ["C", 0.6667, 0.8333, 0.4164], ["C", 0.5, 1.0, 0.4164], ["C", 0.6667, 0.3333, 0.4164], ["C", 0.8333, 0.6667, 0.4164], ["C", 0.8333, 0.1667, 0.4164], ["Si", 1.0, 0.5, 0.3754], ["Si", 0.1667, 0.8333, 0.3754], ["Si", 0.0, 0.0, 0.3754], ["Si", 0.1667, 0.3333, 0.3754], ["Si", 0.3333, 0.6667, 0.3754], ["Si", 0.3333, 0.1667, 0.3754], ["Si", 0.5, 0.5, 0.3754], ["Si", 0.6667, 0.8333, 0.3754], ["Si", 0.5, 1.0, 0.3754], ["Si", 0.6667, 0.3333, 0.3754], ["Si", 0.8333, 0.6667, 0.3754], ["Si", 0.8333, 0.1667, 0.3754], ["C", 0.1667, 0.6667, 0.3617], ["C", 0.3333, 0.0, 0.3617], ["C", 0.1667, 0.1667, 0.3617], ["C", 0.3333, 0.5, 0.3617], ["C", 0.5, 0.8333, 0.3617], ["C", 0.5, 0.3333, 0.3617], ["C", 0.6667, 0.6667, 0.3617], ["C", 0.8333, 0.0, 0.3617], ["C", 0.6667, 0.1667, 0.3617], ["C", 0.8333, 0.5, 0.3617], ["C", 0.0, 0.8333, 0.3617], ["C", 0.0, 0.3333, 0.3617], ["H", 0.1667, 0.6667, 0.3386], ["H", 0.3333, 0.0, 0.3386], ["H", 0.1667, 0.1667, 0.3386], ["H", 0.3333, 0.5, 0.3386], ["H", 0.5, 0.8333, 0.3386], ["H", 0.5, 0.3333, 0.3386], ["H", 0.6667, 0.6667, 0.3386], ["H", 0.8333, 0.0, 0.3386], ["H", 0.6667, 0.1667, 0.3386], ["H", 0.8333, 0.5, 0.3386], ["H", 0.0, 0.8333, 0.3386], ["H", 0.0, 0.3333, 0.3386], ["Si", 0.9976, 0.4986, 0.0007], ["Si", 0.1654, 0.8305, 0.9998], ["Si", 0.0018, 0.9961, 0.9999], ["Si", 0.1644, 0.3323, 0.9995], ["Si", 0.3309, 0.667, 0.9996], ["Si", 0.3343, 0.1675, 0.0004], ["Si", 0.4956, 0.4975, 0.0013], ["Si", 0.665, 0.8295, 0.0004], ["Si", 0.5006, 0.0003, 0.9973], ["Si", 0.6689, 0.3342, 0.0007], ["Si", 0.8303, 0.6626, 0.0003], ["Si", 0.8324, 0.1655, 0.0001], ["C", 0.165, 0.6654, 0.0138], ["C", 0.3328, 0.9986, 0.0124], ["C", 0.1652, 0.1649, 0.0132], ["C", 0.3306, 0.4994, 0.0137], ["C", 0.5003, 0.8333, 0.0125], ["C", 0.5004, 0.3333, 0.0141], ["C", 0.6645, 0.6639, 0.0136], ["C", 0.8338, 0.997, 0.0131], ["C", 0.6656, 0.1651, 0.0133], ["C", 0.8336, 0.5003, 0.0144], ["C", 0.9987, 0.8301, 0.0132], ["C", 0.9989, 0.3325, 0.0133], ["Si", 0.1663, 0.6664, 0.0545], ["Si", 0.3335, 0.9997, 0.0539], ["Si", 0.1661, 0.1661, 0.0543], ["Si", 0.3325, 0.4999, 0.0545], ["Si", 0.5001, 0.8337, 0.054], ["Si", 0.5001, 0.3332, 0.0547], ["Si", 0.6661, 0.666, 0.0547], ["Si", 0.8334, 0.9994, 0.0544], ["Si", 0.666, 0.1659, 0.0541], ["Si", 0.8335, 0.5001, 0.0548], ["Si", 0.9999, 0.8327, 0.0544], ["Si", 0.9999, 0.3333, 0.0543], ["C", 0.1667, 0.5, 0.068], ["C", 0.3333, 0.8333, 0.068], ["C", 0.1667, 1.0, 0.068], ["C", 0.3333, 0.3333, 0.068], ["C", 0.5, 0.6667, 0.068], ["C", 0.5, 0.1667, 0.068], ["C", 0.6667, 0.5, 0.068], ["C", 0.8333, 0.8333, 0.068], ["C", 0.6667, 1.0, 0.068], ["C", 0.8333, 0.3333, 0.068], ["C", 0.0, 0.6667, 0.068], ["C", 0.0, 0.1667, 0.068], ["Si", 0.1667, 0.5, 0.1091], ["Si", 0.3333, 0.8333, 0.1091], ["Si", 0.1667, 1.0, 0.1091], ["Si", 0.3333, 0.3333, 0.1091], ["Si", 0.5, 0.6667, 0.1091], ["Si", 0.5, 0.1667, 0.1091], ["Si", 0.6667, 0.5, 0.1091], ["Si", 0.8333, 0.8333, 0.1091], ["Si", 0.6667, 1.0, 0.1091], ["Si", 0.8333, 0.3333, 0.1091], ["Si", 0.0, 0.6667, 0.1091], ["Si", 0.0, 0.1667, 0.1091], ["C", 0.1667, 0.6667, 0.1227], ["C", 0.3333, 0.0, 0.1227], ["C", 0.1667, 0.1667, 0.1227], ["C", 0.3333, 0.5, 0.1227], ["C", 0.5, 0.8333, 0.1227], ["C", 0.5, 0.3333, 0.1227], ["C", 0.6667, 0.6667, 0.1227], ["C", 0.8333, 0.0, 0.1227], ["C", 0.6667, 0.1667, 0.1227], ["C", 0.8333, 0.5, 0.1227], ["C", 0.0, 0.8333, 0.1227], ["C", 0.0, 0.3333, 0.1227], ["Si", 0.1667, 0.6667, 0.1636], ["Si", 0.3333, 0.0, 0.1636], ["Si", 0.1667, 0.1667, 0.1636], ["Si", 0.3333, 0.5, 0.1636], ["Si", 0.5, 0.8333, 0.1636], ["Si", 0.5, 0.3333, 0.1636], ["Si", 0.6667, 0.6667, 0.1636], ["Si", 0.8333, 0.0, 0.1636], ["Si", 0.6667, 0.1667, 0.1636], ["Si", 0.8333, 0.5, 0.1636], ["Si", 0.0, 0.8333, 0.1636], ["Si", 0.0, 0.3333, 0.1636], ["C", 1.0, 0.5, 0.1771], ["C", 0.1667, 0.8333, 0.1771], ["C", 0.0, 0.0, 0.1771], ["C", 0.1667, 0.3333, 0.1771], ["C", 0.3333, 0.6667, 0.1771], ["C", 0.3333, 0.1667, 0.1771], ["C", 0.5, 0.5, 0.1771], ["C", 0.6667, 0.8333, 0.1771], ["C", 0.5, 1.0, 0.1771], ["C", 0.6667, 0.3333, 0.1771], ["C", 0.8333, 0.6667, 0.1771], ["C", 0.8333, 0.1667, 0.1771], ["Si", 1.0, 0.5, 0.2181], ["Si", 0.1667, 0.8333, 0.2181], ["Si", 0.0, 0.0, 0.2181], ["Si", 0.1667, 0.3333, 0.2181], ["Si", 0.3333, 0.6667, 0.2181], ["Si", 0.3333, 0.1667, 0.2181], ["Si", 0.5, 0.5, 0.2181], ["Si", 0.6667, 0.8333, 0.2181], ["Si", 0.5, 1.0, 0.2181], ["Si", 0.6667, 0.3333, 0.2181], ["Si", 0.8333, 0.6667, 0.2181], ["Si", 0.8333, 0.1667, 0.2181], ["C", 0.1667, 0.6667, 0.2318], ["C", 0.3333, 0.0, 0.2318], ["C", 0.1667, 0.1667, 0.2318], ["C", 0.3333, 0.5, 0.2318], ["C", 0.5, 0.8333, 0.2318], ["C", 0.5, 0.3333, 0.2318], ["C", 0.6667, 0.6667, 0.2318], ["C", 0.8333, 0.0, 0.2318], ["C", 0.6667, 0.1667, 0.2318], ["C", 0.8333, 0.5, 0.2318], ["C", 0.0, 0.8333, 0.2318], ["C", 0.0, 0.3333, 0.2318], ["H", 0.1667, 0.6667, 0.255], ["H", 0.3333, 0.0, 0.255], ["H", 0.1667, 0.1667, 0.255], ["H", 0.3333, 0.5, 0.255], ["H", 0.5, 0.8333, 0.255], ["H", 0.5, 0.3333, 0.255], ["H", 0.6667, 0.6667, 0.255], ["H", 0.8333, 0.0, 0.255], ["H", 0.6667, 0.1667, 0.255], ["H", 0.8333, 0.5, 0.255], ["H", 0.0, 0.8333, 0.255], ["H", 0.0, 0.3333, 0.255], ["O", 0.1846, 0.8182, 0.6294], ["Ga", 0.9677, 0.8484, 0.6528], ["O", 0.4714, 0.4441, 0.8586], ["O", 0.2872, 0.6179, 0.8066], ["O", 0.1156, 0.6139, 0.7344], ["O", 0.2015, 0.4583, 0.8534], ["O", 0.0452, 0.1158, 0.8754], ["O", 0.6809, 0.3413, 0.6277], ["O", 0.6089, 0.1571, 0.7386], ["O", 0.2543, 0.6475, 0.9119], ["O", 0.3155, 0.4212, 0.6794], ["O", 0.0726, 0.6287, 0.8596], ["O", 0.3061, 0.1178, 0.8528], ["Ga", 0.6085, 0.5389, 0.8865], ["La", 0.0384, 0.4823, 0.8157], ["Ga", 0.6536, 0.6327, 0.9432], ["O", 0.4019, 0.2625, 0.7105], ["O", 0.6646, 0.8556, 0.6301], ["Ga", 0.4358, 0.2924, 0.8342], ["O", 0.587, 0.5426, 0.6921], ["O", 0.8361, 0.1547, 0.9652], ["Ga", 0.5136, 0.6801, 0.7479], ["O", 0.4294, 0.7619, 0.8669], ["O", 0.506, 0.002, 0.6295], ["Ga", 0.8795, 0.0117, 0.696], ["Ga", 0.179, 0.9546, 0.8294], ["Ga", 0.1308, 0.3346, 0.6662], ["La", 0.7677, 0.6497, 0.8171], ["O", 0.8539, 0.6817, 0.6311], ["O", 0.7944, 0.9984, 0.9128], ["O", 0.7791, 0.346, 0.6823], ["Ga", 0.3203, 0.3312, 0.9469], ["Ga", 0.8807, 0.9394, 0.8849], ["O", 0.4107, 0.6586, 0.7141], ["Ga", 0.3626, 0.408, 0.7171], ["O", 0.0246, 0.1867, 0.6891], ["O", 0.9102, 0.5725, 0.7871], ["Ga", 0.9664, 0.4801, 0.7072], ["O", 0.7968, 0.3427, 0.9134], ["Ga", 0.6698, 0.0198, 0.6459], ["O", 0.3472, 0.2954, 0.91], ["Ga", 0.2341, 0.6235, 0.8731], ["O", 0.993, 0.5047, 0.9647], ["Ga", 0.9664, 0.6995, 0.8794], ["O", 0.9942, 0.9795, 0.9629], ["O", 0.7119, 0.7375, 0.7419], ["La", 0.8068, 0.1971, 0.8833], ["Ga", 0.3052, 0.7591, 0.7219], ["O", 0.9884, 0.9955, 0.6295], ["Ga", 0.9863, 0.6605, 0.7524], ["O", 0.8447, 0.2539, 0.833], ["Ga", 0.2143, 0.9736, 0.7693], ["La", 0.4952, 0.6666, 0.6649], ["O", 0.0069, 0.8421, 0.8479], ["Ga", 0.8455, 0.362, 0.6453], ["O", 0.2509, 0.8763, 0.8009], ["O", 0.0747, 0.482, 0.6751], ["O", 0.9128, 0.8165, 0.9058], ["O", 0.5015, 0.5046, 0.6297], ["Ga", 0.8412, 0.0031, 0.9499], ["O", 0.3209, 0.6756, 0.9646], ["O", 0.4642, 0.4882, 0.7535], ["O", 0.1163, 0.9059, 0.6776], ["Ga", 0.7558, 0.6625, 0.7085], ["Ga", 0.5797, 0.8376, 0.8411], ["O", 0.3204, 0.6514, 0.6285], ["Ga", 0.3336, 0.3109, 0.7719], ["O", 0.8177, 0.654, 0.9642], ["O", 0.829, 0.1855, 0.6294], ["O", 0.447, 0.8013, 0.7592], ["O", 0.5497, 0.9501, 0.814], ["O", 0.1998, 0.306, 0.7444], ["Ga", 0.4257, 0.116, 0.7249], ["O", 0.2967, 0.9225, 0.7364], ["O", 0.0003, 0.5126, 0.6265], ["Ga", 0.0596, 0.8646, 0.9342], ["O", 0.8944, 0.0374, 0.7366], ["Ga", 0.382, 0.8078, 0.7956], ["O", 0.332, 0.1455, 0.6305], ["O", 0.5695, 0.057, 0.8975], ["O", 0.6767, 0.8233, 0.9637], ["O", 0.7121, 0.0297, 0.6852], ["La", 0.5218, 0.1926, 0.9282], ["Ga", 0.8303, 0.4877, 0.9388], ["La", 0.4968, 0.3194, 0.6631], ["O", 0.5581, 0.6719, 0.8227], ["O", 0.9013, 0.3067, 0.7268], ["O", 0.1489, 0.3311, 0.6281], ["O", 0.6825, 0.3466, 0.9658], ["Ga", 0.0055, 0.2372, 0.746], ["O", 0.4594, 0.0846, 0.6842], ["Ga", 0.3694, 0.5232, 0.8311], ["O", 0.3718, 0.1623, 0.765], ["La", 0.6734, 0.1889, 0.7928], ["O", 0.3247, 0.3488, 0.8103], ["O", 0.2946, 0.7782, 0.6793], ["La", 0.9733, 0.103, 0.8216], ["Ga", 0.2178, 0.1335, 0.8886], ["O", 0.3416, 0.1849, 0.9652], ["O", 0.776, 0.5941, 0.865], ["O", 0.1381, 0.0464, 0.7993], ["Ga", 0.7202, 0.1856, 0.7072], ["O", 0.2141, 0.9925, 0.9121], ["O", 0.5931, 0.6781, 0.9089], ["Ga", 0.2951, 0.952, 0.6639], ["O", 0.4874, 0.4991, 0.9649], ["O", 0.1698, 0.3331, 0.9641], ["Ga", 0.1529, 0.6454, 0.9436], ["O", 0.0225, 0.8489, 0.7547], ["La", 0.4996, 0.8363, 0.92], ["Ga", 0.8726, 0.8891, 0.7599], ["O", 0.7674, 0.9408, 0.8547], ["O", 0.597, 0.3284, 0.8147], ["O", 0.8703, 0.5858, 0.7191], ["O", 0.9589, 0.2492, 0.7839], ["O", 0.8287, 0.8282, 0.6838], ["O", 0.8273, 0.8832, 0.7973], ["O", 0.6569, 0.4819, 0.9211], ["Ga", 0.1714, 0.6507, 0.6499], ["O", 0.1534, 0.8157, 0.9637], ["O", 0.0019, 0.657, 0.9201], ["O", 0.5024, 0.004, 0.9621]]}, "definitions": "The barrier for holes is the channel's valence edge less the insulator's, and that for electrons is the insulator's conduction edge less the channel's. By our own rule, the glass's valence edge passes over one filled level for every 20 anions, which in oxides usually puts it 0.2 to 0.7 eV under the highest, and with nitrogen can put it further. Its conduction edge passes over up to as many empty levels that are spread over fewer than ten atoms.", "run_times": ["r²SCAN and HSE06 on the channel's crystal (8 atoms): 8 s on 16 vCPUs (Intel Xeon).", "melt, quench and vibrations of the glass with PET-MAD, 6 runs (115 atoms): 2,805 to 3,115 s each on 4 vCPUs (AMD EPYC).", "r²SCAN relaxation of the glass in the DFT code, 6 runs (115 atoms): 160 to 260 s each on 16 vCPUs (AMD EPYC, Intel Xeon).", "levels of the glass in the DFT code, once with HSE06 and twice with dielectric-dependent PBE0, 6 runs (115 atoms): 448 to 508 s each on 16 vCPUs (AMD EPYC).", "melt and quench of the insulator on the channel with PET-MAD, 10 runs (290 atoms): 1,436 to 1,788 s each on 16 vCPUs (AMD EPYC).", "r²SCAN relaxation of the stack in the DFT code, 10 runs (386 atoms): 267 to 905 s each on 16 vCPUs (AMD EPYC, Intel Xeon)."]}